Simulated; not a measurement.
{"formula": "PdPt4Sb", "space_group": "P-1", "property": "Mössbauer parameters", "of": {"nucleus": "121Sb"}, "method": {"name": "r²SCAN", "program": "dft", "known_error": "In our tests its isomer shifts missed 16 measured ones by 0.5 mm/s on average, and its quadrupole couplings missed 83 measured ones of various elements, three of them Sb's, by 10% in the median."}, "notes": ["The parameters are for atoms at rest. Velocities are for the γ ray of 37.13 keV. The coupling is eQVzz, for the ground level's tabulated quadrupole moment Q of −543 mb (Stone, IAEA, INDC(NDS)-0833, 2021).", "The isomer shift is against InSb, from the density at the nucleus by a straight line that is fitted to the measured shifts of 16 sites. In our tests that line put InSb itself at +0.47 mm/s, and not at zero. How well it ranks similar crystals hasn't been tested.", "Spin–orbit coupling is left out, which can move the gradients at and beside Pt and Sb. In our tests it moved some heavy elements' by next to nothing, and Bi's in Bi₂Se₃ by over half."], "values": {"sites": {"Sb": {"isomer_shift_mm_per_s": 1.42, "quadrupole_coupling_mm_per_s": 4.27, "Vzz_1e21_V_per_m2": -9.75, "asymmetry": 0.49, "Vzz_axis": "at 33° to its shortest bond (to Pt)"}}}, "structure": {"cell": {"a": 4.928, "b": 6.293, "c": 6.482, "alpha": 83.03, "beta": 82.65, "gamma": 78.89}, "sites": [["Pd", "2i", 0.1248, 0.4674, 0.2893], ["Pt", "2i", 0.1341, 0.1252, 0.6332], ["Pt", "2i", 0.1014, 0.7817, 0.9499], ["Pt", "2i", 0.365, 0.6965, 0.5472], ["Pt", "2i", 0.4017, 0.3534, 0.8815], ["Sb", "2i", 0.3556, 0.049, 0.2409]], "relaxed_in": "r²SCAN", "starting_structure": "a calculated one from the Alexandria database"}, "ground_state": {"method": "r²SCAN", "program": "dft", "energy_above_hull_meV_per_atom": 93, "magnetic_order": "none"}, "notes_on_the_results": {"notes": ["By Löwdin's projections, Sb's valence shell holds 1.60 s and 3.14 p electrons, of which the p orbital along the axis of Vzz holds 1.09 electrons, and the two across it 1.03 each on average. These counts move charge from anions to cations, so they compare only between sites with like neighbours, and to about 0.03 electron. In our tests an imbalance of under 0.2 electron followed the gradient poorly. In a few test crystals an s electron was worth about −19 mm/s of shift, and a p electron +1."]}, "run_times": {"this_property": ["r²SCAN single point with electric field gradients, 2 runs (12 atoms): 21 s (480 k-points) and 47 s (1,040 k-points) on 16 vCPUs (AMD EPYC).", "r²SCAN single point (12 atoms, 480 k-points): 71 s on 16 vCPUs (Intel Xeon).", "Together these used 37 vCPU-minutes."]}}